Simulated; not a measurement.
{"material": "amorphous B₅₁Si₄₉ oxynitride with 30% N", "nominal_atomic_percent": {"B": 20.26, "N": 18.08, "O": 42.19, "Si": 19.46}, "how_its_cells_were_made": "The learned potential PET-MAD-S 1.6 cooled 6 melts of about 99 atoms (starting temperature 3700 to 4400 K) at 100 to 120 K/ps, with its pressure corrected to DFT's, to 45% of their starting temperature, and then to 300 K in a few ps. VASP, in r²SCAN+rVV10 without spin, then relaxed each glass's atoms and volume at 0 K. Springs kept the hot anions from pairing. So fast a quench leaves more disorder than a real glass has, and the composition may really crystallise or unmix.", "caution": "Some of these results are doubtful; see the notes after them.", "cell": "Number 5 of 6. One cell's values scatter about the glass's.", "atoms_in_the_cell": {"B": 20, "N": 18, "O": 41, "Si": 19}, "structure": {"method": "A learned potential's quench, last relaxed in r²SCAN+rVV10 by our DFT code.", "cubic_cell_side_angstrom": 10.61, "positions_angstrom": {"B": [[8.59, 0.03, 4.99], [0.77, 7.32, 10.26], [3.67, 4.61, 9.3], [0.11, 1.38, 7.12], [2.49, 2.94, 2.37], [5.03, 8.31, 6.09], [0.81, 9.73, 0.42], [5.95, 1.81, 2.16], [10.22, 1.78, 3.98], [2.69, 7.84, 6.78], [5.68, 5.03, 8.53], [7.04, 0.5, 0.33], [4.19, 1.65, 6.52], [2.11, 1.16, 1.03], [1.27, 9.86, 7.09], [7.2, 10.27, 9.19], [1.37, 5.08, 9.91], [1.75, 4.6, 2.89], [7.78, 4.12, 9.16], [6.8, 7.67, 4.26]], "N": [[1.62, 6.96, 7.22], [7.26, 0.36, 5.38], [3.25, 2.05, 5.49], [8.01, 0.66, 9.86], [2.41, 4.8, 8.9], [4.94, 4.42, 9.68], [1.62, 10.49, 1.36], [8.23, 7.48, 4.07], [1.08, 0.52, 6.45], [6.18, 10.13, 10.29], [2.57, 9.25, 7.09], [2.87, 3.84, 3.41], [2.78, 4.77, 6.1], [3.9, 7.39, 6.05], [6.36, 8.21, 5.51], [1.36, 3.69, 1.8], [7.5, 3.84, 10.47], [5.11, 9.5, 6.89]], "O": [[10.18, 7.1, 2.19], [7.3, 3.02, 4.51], [9.75, 3.0, 3.64], [10.16, 2.41, 6.41], [8.99, 9.48, 5.63], [5.89, 7.36, 3.24], [1.72, 1.93, 10.57], [10.42, 7.19, 9.27], [1.19, 8.44, 0.23], [5.56, 1.57, 3.47], [4.9, 4.62, 5.06], [10.37, 1.23, 8.43], [8.47, 5.07, 3.06], [0.26, 4.72, 7.36], [5.43, 2.84, 1.44], [7.68, 7.03, 1.43], [2.67, 10.36, 4.02], [5.23, 7.74, 0.56], [0.25, 7.88, 4.57], [4.09, 9.72, 1.64], [5.5, 1.99, 6.24], [0.21, 9.23, 7.64], [9.5, 7.22, 6.7], [0.97, 1.67, 4.01], [4.89, 5.62, 7.6], [8.76, 3.57, 8.32], [6.9, 0.98, 1.59], [2.97, 1.75, 1.96], [2.1, 8.18, 2.73], [9.42, 0.68, 4.14], [6.99, 5.01, 8.37], [7.46, 9.75, 7.96], [3.83, 9.48, 9.48], [1.34, 5.76, 3.43], [1.48, 6.21, 0.03], [3.85, 1.03, 7.71], [8.94, 4.56, 5.67], [10.36, 10.21, 10.38], [5.66, 5.34, 1.49], [0.34, 4.22, 10.02], [9.87, 2.11, 0.42]], "Si": [[0.85, 7.27, 3.19], [4.8, 9.28, 0.2], [3.87, 10.01, 7.9], [6.77, 9.67, 6.46], [0.58, 3.02, 0.46], [1.74, 5.25, 7.29], [9.66, 0.97, 9.87], [4.24, 5.69, 6.12], [6.39, 1.75, 4.87], [2.67, 9.7, 2.5], [2.01, 0.93, 5.0], [9.38, 7.95, 5.24], [3.47, 3.69, 4.95], [8.58, 3.94, 4.21], [8.68, 6.63, 2.64], [9.58, 3.84, 6.98], [6.07, 6.88, 1.67], [0.09, 7.62, 7.73], [6.03, 4.07, 0.52]]}}, "density": {"method": "The volume that VASP's r²SCAN+rVV10 gave after the learned potential's quench.", "known_error": "It was 4% from the measured density (root mean square) in 45 oxide glasses and dense films.", "g_per_cm3": 2.3}, "thermal_conductivity": {"method": "Calculated by the harmonic theory of Allen and Feldman, in r²SCAN+rVV10 without spin, by our plane-wave PAW DFT code. That relaxed the cell's atoms again at its volume, to 0.003 eV/Å, and found its force constants by perturbation theory, at 500 eV and Γ. They were interpolated to 4×4×4 wavevectors, with the long-ranged forces of the Born charges. A mode's diffusivity sums its couplings to the others by the heat flux, and we gave that sum's delta function a Gaussian's standard deviation of 2 meV, which is four spacings of the lower half of the modes. The modes have Bose–Einstein statistics, and the structure is frozen at every temperature. Anharmonicity, the long free paths of sound waves, any electrons' heat and a film's interfaces are left out.", "known_error": "It usually reads low, and it failed its check on films. For about 55 bulk oxide glasses at room temperature, it gave a median 0.8 of the measured value, and 0.65 to 1.1 for eight in ten. About a quarter of those were measured as diffusivities, which we multiplied by our own heat capacities. For 19 oxide and nitride films the median was 0.8 too, but that range was 0.5 to 1.6, and it predicted the changes between one laboratory's films no better than assuming none. In–Zn and In–Ga–Zn oxides read 0.45 to 0.75, and no oxide of Hf or Zr could be checked. Other temperatures are nearly unchecked, and the cold values can be much lower still, as Si₃N₄'s was at 100 K.", "at_300_k_w_per_m_k": 0.887, "along_x_y_and_z_at_300_k_w_per_m_k": [0.794, 0.981, 0.885], "by_temperature_w_per_m_k": {"100 K": 0.391, "150 K": 0.567, "200 K": 0.702, "250 K": 0.805, "300 K": 0.887, "400 K": 1.0, "500 K": 1.08, "600 K": 1.14}}, "dielectric_response": {"method": "Perturbation theory in r²SCAN+rVV10 by our DFT code, on a shifted 2×2×2 mesh, with the ions' part from the harmonic modes at Γ. One soft mode can dominate that part in a cell.", "known_error": "These weren't themselves checked against measurements. In 356 oxide cells both constants were a median 2% above those of a method in VASP, whose static constant erred by about 25% against measured oxides. That one was 1.6 to 1.8 times too high for five of nine films with much La or Zr, and only 0.4 to 0.6 of the four highest measured constants, those of Nb₂O₅, SrTa₂O₆, LaLuO₃ and a bismuth borate.", "electronic_dielectric_constant": 2.63, "static_dielectric_constant": 4.8, "mean_born_charges_e": {"B": 2.09, "N": -1.97, "O": -1.7, "Si": 3.33}}, "notes_on_the_results": {"caution": ["In this cell, as last relaxed in r²SCAN+rVV10 by our DFT code, boron has only two neighbours within 2 Å at 1 of 20 sites. The learned potential's fast quench often leaves such atoms, which a real glass needn't have. In r²SCAN+rVV10, cells with them typically have a harmonic mode at 1,800 to 2,100 cm⁻¹, which cells without them lack."]}, "run_times": ["r²SCAN+rVV10 relaxation, perturbation theory with a field and Allen–Feldman sums in our DFT code (98 atoms): 361 s on 16 vCPUs (AMD EPYC)."]}